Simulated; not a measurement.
{"material": "CaSi on BP(001)", "family": "semiconductors under one contact", "design": {"semiconductor": "BP", "face": "(001)", "contact": "CaSi"}, "name": "CaSi on BP(001)", "semiconductor": "BP", "semiconductor_face": "(001)", "contact": "CaSi", "contact_structure": "CrB type", "contact_space_group": "Cmcm", "spin": "none, so any magnetic order is left out", "terminating_element": null, "segregated_element": null, "method": "Periodic cells of alternating semiconductor and contact, each with two interfaces and its own orientation of the contact, which takes the strain. The learned potential PET-MAD chose each cell's endings and arrangement. Our DFT code then relaxed all but the semiconductor's middle in r²SCAN (PAW, 480 eV). A barrier joins r²SCAN's Fermi level to the bulk's HSE06 band edges through the electrostatic potential in that middle, with spin–orbit coupling in the valence edge. It and the interface energy are means of the cell's two interfaces. The interface energy is against the bulk semiconductor and the strained contact, whose strain energy is the learned potential's, at the chemical potentials given, which are in the middle of any range that is left free, and against the pure element for any added atoms. That with no reservoir has each cell at the potentials that favour it least, of those that the two crystals allow. A relaxation has settled once its forces are under 0.12 eV/Å and the next step promises under 0.03 eV, or once they are under 0.35 eV/Å and two steps have gained under 0.03 eV.", "check_against_measurements": {"summary": "The calculated electron barriers were compared with 84 published values, for cleanly laid metals and a few silicides on 16 semiconductors, and their difference between two semiconductors under one contact was 0.42 eV off (root mean square), or 0.38 eV without two partly finished cases. Diamond, SiC, GaN and ZnO were then set aside, as their barriers had been 0.6 to 1.2 eV off in separate checks of changing the contact, and on the other eleven it was 0.30 eV off, against 0.58 eV for predicting none, with barriers that were 0.16 eV too low on average, and nearly 0.4 eV on ZnS, ZnTe and CdTe. The difference between two contacts on one III–V crystal was worse than predicting none, and so was that between two nitrides or other such compounds on Si or Ge. On Ge, counting a later comparison, six of the seven contacts that were calculated under 0.35 eV measure 0.49 to 0.60. The ordered alloys, InAs, GaSb, AlSb, AlP, BP, BAs, BeTe, CdSe, the polar faces of CdS, compound contacts on any of these but Si and Ge, hole barriers, interface energies and the effect of changing the face are unchecked.", "properties": {"electron barrier": {"bar": "missed, with an error in a change of 0.42 eV, against a bar of 0.40 and 1.50 for predicting no change, once two partly finished cases are counted", "least_change_taken_as_resolved": "0.45 eV"}}, "failed": {"a barrier's change between two contacts on one III–V crystal": "an error in a change of 0.22 eV, against a bar of 0.40 and 0.17 for predicting no change", "a barrier's change between two nitrides or other such compounds on Si or Ge": "an error in a change of 0.36 eV, against a bar of 0.40 and 0.26 for predicting no change"}}, "notes": ["with one cell, the barrier is that of the arrangement found, and another search could give a different one", "every interface is clean and at 0 K; the search lets the outer 3 to 4 Å of each crystal mix, which for a reactive metal can take up most or all of the contact, as that may be only 11 Å thick", "the search is short and can miss the lowest arrangement, and the barriers have no image lowering or band bending", "the k-mesh is shifted to leave out the zone's centre, so states at a band's very edge aren't sampled; a negative barrier means that the Fermi level lies in the band, and its size is rough", "VASP supplied the band edges' small steps from the k-mesh to the true extrema, and the spin–orbit shift"], "caution": "Some of these results are doubtful; see the notes after them.", "electron_barrier_eV": 0.83, "hole_barrier_eV": 1.12, "hse06_band_gap_eV": 1.95, "interface_energy_J_per_m2": 0.13, "interface_energy_with_no_reservoir_J_per_m2": 0.99, "values_are": "means over the cells", "cells_without_a_result": 0, "barrier_standard_error_eV": 0.14, "barrier_standard_error_is": "from the 0.14 eV by which such a contact's cells usually scatter", "chemical_potentials_against_the_elements_eV": {"B": -0.48, "P": -0.48, "Ca": -0.61, "Si": -0.61}, "cells": [{"contact_face": "(021)", "contact_strains_percent": [2.7, -0.3], "area_angstrom2": 61.6, "formula": "B54Ca22P60Si16", "electron_barrier_eV": 0.83, "hole_barrier_eV": 1.12, "interface_energy_J_per_m2": 0.13, "k_mesh": [4, 4, 1], "largest_force_eV_per_angstrom": 0.105, "relaxation_settled": true, "thickest_mixed_layer_angstrom": 0.0, "contact_atoms": 38, "contact_atoms_over_3.6_angstrom_from_the_semiconductors": 28, "structure_from_the_learned_potential": {"lattice_angstrom": [[3.205, 6.409, 0.0], [-6.409, 6.409, 0.0], [1.13, 1.004, 37.807]], "species": ["Ca", "Ca", "Si", "Si", "Si", "Si", "Ca", "Ca", "Ca", "Ca", "Ca", "P", "P", "P", "P", "P", "P", "B", "B", "B", "B", "B", "B", "P", "P", "P", "P", "P", "P", "B", "B", "B", "B", "B", "B", "P", "P", "P", "P", "P", "P", "B", "B", "B", "B", "B", "B", "P", "P", "P", "P", "P", "P", "B", "B", "B", "B", "B", "B", "P", "P", "P", "P", "P", "P", "B", "B", "B", "B", "B", "B", "P", "P", "P", "P", "P", "P", "B", "B", "B", "B", "B", "B", "P", "P", "P", "P", "P", "P", "B", "B", "B", "B", "B", "B", "P", "P", "P", "P", "P", "P", "B", "B", "B", "B", "B", "B", "P", "P", "P", "P", "P", "P", "B", "B", "B", "B", "B", "B", "P", "P", "P", "P", "P", "P", "Ca", "Ca", "Ca", "Ca", "Ca", "Si", "Si", "Si", "Si", "Ca", "Ca", "Ca", "Ca", "Si", "Si", "Si", "Si", "Ca", "Ca", "Ca", "Ca", "Si", "Si", "Si", "Si", "Ca", "Ca"], "cartesian_positions_angstrom": [[-1.71, 9.55, -15.745], [1.482, 6.357, -15.689], [-1.407, 6.683, -14.602], [-4.605, 9.835, -14.558], [-3.079, 4.995, -13.993], [0.104, 1.756, -13.915], [-2.66, 11.525, -12.821], [-0.241, 4.756, -12.627], [0.245, 8.772, -12.623], [-3.307, 7.638, -12.406], [-0.024, 1.614, -11.068], [-1.614, 10.002, -10.278], [-1.586, 6.032, -10.241], [1.57, 5.937, -10.224], [-4.78, 5.942, -10.212], [1.638, 3.645, -10.21], [-1.625, 3.698, -10.205], [-3.221, 3.312, -9.098], [-3.188, 6.308, -9.087], [-3.181, 9.712, -9.082], [-0.01, 6.307, -9.073], [-3.197, 12.69, -9.063], [0.0, 3.331, -9.052], [0.004, 8.019, -8.063], [-3.203, 8.008, -8.059], [-0.002, 1.601, -8.026], [-3.206, 4.807, -7.844], [-3.196, 11.204, -7.83], [0.001, 4.818, -7.824], [-1.6, 8.012, -6.879], [-4.795, 8.01, -6.87], [1.592, 8.015, -6.868], [-1.607, 4.804, -6.741], [-4.8, 4.811, -6.739], [1.606, 4.806, -6.739], [-1.604, 3.184, -5.667], [-1.604, 6.432, -5.673], [-1.6, 9.59, -5.673], [-4.804, 6.431, -5.668], [1.605, 3.182, -5.668], [1.603, 6.432, -5.668], [3.206, 6.425, -4.535], [0.001, 3.19, -4.535], [-0.001, 6.423, -4.536], [-0.0, 9.599, -4.534], [-3.203, 6.425, -4.534], [-3.202, 9.6, -4.535], [0.0, 1.602, -3.399], [0.0, 4.807, -3.399], [0.0, 8.012, -3.399], [-3.205, 4.807, -3.399], [-3.205, 8.012, -3.399], [-3.205, 11.216, -3.399], [-1.602, 11.216, -2.266], [-4.807, 8.012, -2.266], [1.602, 4.807, -2.266], [1.602, 8.012, -2.266], [-1.602, 4.807, -2.266], [-1.602, 8.012, -2.266], [-4.807, 6.409, -1.133], [1.602, 3.205, -1.133], [1.602, 6.409, -1.133], [-1.602, 3.205, -1.133], [-1.602, 6.409, -1.133], [-1.602, 9.614, -1.133], [0.0, 9.614, 0.0], [-3.205, 6.409, 0.0], [-3.205, 9.614, 0.0], [3.205, 6.409, 0.0], [0.0, 3.205, 0.0], [0.0, 6.409, 0.0], [-3.205, 4.807, 1.133], [-3.205, 8.012, 1.133], [-3.205, 11.216, 1.133], [0.0, 1.602, 1.133], [0.0, 4.807, 1.133], [0.0, 8.012, 1.133], [1.602, 8.012, 2.266], [-1.602, 4.807, 2.266], [-1.602, 8.012, 2.266], [-1.602, 11.216, 2.266], [-4.807, 8.012, 2.266], [1.602, 4.807, 2.266], [-1.602, 3.205, 3.399], [-1.602, 6.409, 3.399], [-1.602, 9.614, 3.399], [-4.807, 6.409, 3.399], [1.602, 3.205, 3.399], [1.602, 6.409, 3.399], [3.204, 6.396, 4.531], [-0.0, 3.205, 4.526], [-0.001, 6.423, 4.531], [-0.004, 9.628, 4.538], [-3.204, 6.408, 4.54], [-3.201, 9.598, 4.538], [0.005, 1.593, 5.65], [-0.007, 4.817, 5.651], [-0.009, 8.033, 5.671], [-3.215, 4.819, 5.692], [-3.196, 7.996, 5.689], [-3.198, 11.193, 5.669], [-1.598, 1.633, 6.77], [1.596, 4.779, 6.768], [-4.815, 7.959, 6.798], [-1.595, 4.858, 6.804], [-1.59, 8.02, 6.849], [-1.619, 11.203, 6.85], [1.602, 6.412, 7.839], [-4.839, 9.554, 7.891], [-1.576, 3.263, 7.901], [-4.829, 6.376, 7.998], [-1.584, 6.439, 8.004], [-1.603, 9.609, 8.028], [0.0, 3.201, 9.054], [0.095, 6.398, 9.063], [3.112, 6.419, 9.064], [-3.324, 9.563, 9.093], [-3.091, 3.248, 9.11], [-3.21, 6.406, 9.131], [-3.696, 11.224, 10.148], [0.496, 7.99, 10.167], [0.36, 4.778, 10.215], [-0.353, 1.628, 10.238], [-3.497, 7.938, 10.318], [-2.956, 4.874, 10.334], [-1.603, 9.583, 11.091], [-1.187, 6.427, 12.231], [-5.275, 6.278, 12.242], [-4.628, 9.898, 12.5], [-1.859, 2.678, 12.692], [1.567, 6.297, 13.906], [-1.641, 9.499, 13.93], [-3.317, 7.821, 14.457], [-0.106, 4.629, 14.531], [-3.039, 4.936, 15.574], [0.2, 1.692, 15.623], [-3.654, 10.695, 15.788], [-0.463, 7.473, 15.765], [-3.362, 7.776, 16.927], [-0.159, 4.577, 16.958], [-5.013, 6.126, 17.652], [-1.817, 2.92, 17.639], [-1.477, 9.669, 18.736], [1.731, 6.465, 18.752], [1.074, 2.598, 18.954], [-2.139, 5.811, 18.954], [-5.008, 6.141, 20.087], [-1.786, 2.943, 20.066], [-3.459, 10.885, 20.782], [-0.25, 7.698, 20.765], [-3.148, 8.01, 21.933], [0.063, 4.789, 21.917]]}, "structure_relaxed_in_r2scan": {"lattice_angstrom": [[3.205, 6.409, 0.0], [-6.409, 6.409, 0.0], [1.124, 0.974, 37.772]], "species": ["Ca", "Ca", "Si", "Si", "Si", "Si", "Ca", "Ca", "Ca", "Ca", "Ca", "P", "P", "P", "P", "P", "P", "B", "B", "B", "B", "B", "B", "P", "P", "P", "P", "P", "P", "B", "B", "B", "B", "B", "B", "P", "P", "P", "P", "P", "P", "B", "B", "B", "B", "B", "B", "P", "P", "P", "P", "P", "P", "B", "B", "B", "B", "B", "B", "P", "P", "P", "P", "P", "P", "B", "B", "B", "B", "B", "B", "P", "P", "P", "P", "P", "P", "B", "B", "B", "B", "B", "B", "P", "P", "P", "P", "P", "P", "B", "B", "B", "B", "B", "B", "P", "P", "P", "P", "P", "P", "B", "B", "B", "B", "B", "B", "P", "P", "P", "P", "P", "P", "B", "B", "B", "B", "B", "B", "P", "P", "P", "P", "P", "P", "Ca", "Ca", "Ca", "Ca", "Ca", "Si", "Si", "Si", "Si", "Ca", "Ca", "Ca", "Ca", "Si", "Si", "Si", "Si", "Ca", "Ca", "Ca", "Ca", "Si", "Si", "Si", "Si", "Ca", "Ca"], "cartesian_positions_angstrom": [[-1.736, 9.56, -15.702], [1.476, 6.34, -15.625], [-1.454, 6.648, -14.591], [-4.649, 9.838, -14.487], [-3.118, 4.957, -14.01], [0.076, 1.736, -13.974], [-2.608, 11.329, -12.534], [-0.424, 4.864, -12.389], [0.256, 8.703, -12.568], [-3.386, 7.613, -12.405], [-0.009, 1.613, -11.123], [-1.625, 9.242, -10.238], [-1.568, 6.782, -10.222], [1.58, 5.956, -10.189], [-4.731, 6.175, -10.242], [1.64, 3.639, -10.179], [-1.667, 3.461, -10.242], [-3.217, 3.2, -9.102], [-3.182, 6.427, -9.094], [-3.192, 9.618, -9.07], [0.001, 6.41, -9.071], [-3.154, 12.734, -9.092], [-0.039, 3.296, -9.086], [0.05, 8.02, -7.95], [-3.242, 8.01, -7.944], [-0.0, 1.604, -7.994], [-3.204, 4.812, -7.954], [-3.157, 11.198, -7.902], [-0.037, 4.83, -7.899], [-1.597, 8.015, -6.832], [-4.824, 8.009, -6.812], [1.623, 8.021, -6.81], [-1.624, 4.8, -6.787], [-4.78, 4.819, -6.784], [1.607, 4.811, -6.806], [-1.597, 3.205, -5.661], [-1.614, 6.418, -5.675], [-1.588, 9.61, -5.673], [-4.807, 6.416, -5.662], [1.592, 3.205, -5.674], [1.616, 6.414, -5.672], [3.208, 6.41, -4.529], [0.0, 3.206, -4.529], [-0.001, 6.411, -4.544], [0.004, 9.608, -4.53], [-3.206, 6.416, -4.53], [-3.203, 9.612, -4.543], [0.0, 1.602, -3.399], [0.0, 4.807, -3.399], [0.0, 8.012, -3.399], [-3.205, 4.807, -3.399], [-3.205, 8.012, -3.399], [-3.205, 11.216, -3.399], [-1.602, 11.216, -2.266], [-4.807, 8.012, -2.266], [1.602, 4.807, -2.266], [1.602, 8.012, -2.266], [-1.602, 4.807, -2.266], [-1.602, 8.012, -2.266], [-4.807, 6.409, -1.133], [1.602, 3.205, -1.133], [1.602, 6.409, -1.133], [-1.602, 3.205, -1.133], [-1.602, 6.409, -1.133], [-1.602, 9.614, -1.133], [0.0, 9.614, 0.0], [-3.205, 6.409, 0.0], [-3.205, 9.614, 0.0], [3.205, 6.409, 0.0], [0.0, 3.205, 0.0], [0.0, 6.409, 0.0], [-3.205, 4.807, 1.133], [-3.205, 8.012, 1.133], [-3.205, 11.216, 1.133], [0.0, 1.602, 1.133], [0.0, 4.807, 1.133], [0.0, 8.012, 1.133], [1.602, 8.012, 2.266], [-1.602, 4.807, 2.266], [-1.602, 8.012, 2.266], [-1.602, 11.216, 2.266], [-4.807, 8.012, 2.266], [1.602, 4.807, 2.266], [-1.602, 3.205, 3.399], [-1.602, 6.409, 3.399], [-1.602, 9.614, 3.399], [-4.807, 6.409, 3.399], [1.602, 3.205, 3.399], [1.602, 6.409, 3.399], [3.205, 6.398, 4.53], [0.001, 3.205, 4.526], [0.0, 6.422, 4.53], [-0.002, 9.63, 4.538], [-3.204, 6.409, 4.539], [-3.202, 9.6, 4.537], [0.004, 1.595, 5.649], [-0.003, 4.817, 5.65], [-0.003, 8.034, 5.666], [-3.212, 4.822, 5.69], [-3.194, 7.998, 5.687], [-3.199, 11.195, 5.667], [-1.595, 1.634, 6.771], [1.598, 4.78, 6.77], [-4.816, 7.963, 6.794], [-1.589, 4.856, 6.802], [-1.582, 8.022, 6.84], [-1.62, 11.205, 6.842], [1.606, 6.414, 7.84], [-4.831, 9.554, 7.891], [-1.575, 3.266, 7.902], [-4.827, 6.381, 7.988], [-1.578, 6.44, 7.992], [-1.599, 9.611, 8.009], [0.006, 3.206, 9.05], [0.1, 6.403, 9.063], [3.117, 6.42, 9.066], [-3.308, 9.557, 9.085], [-3.098, 3.259, 9.102], [-3.206, 6.409, 9.115], [-3.683, 11.22, 10.124], [0.494, 8.004, 10.144], [0.375, 4.778, 10.19], [-0.36, 1.639, 10.214], [-3.481, 7.932, 10.305], [-2.962, 4.889, 10.324], [-1.599, 9.591, 11.077], [-1.174, 6.429, 12.186], [-5.276, 6.296, 12.215], [-4.613, 9.926, 12.485], [-1.87, 2.667, 12.692], [1.558, 6.31, 13.873], [-1.638, 9.518, 13.918], [-3.313, 7.825, 14.433], [-0.106, 4.637, 14.51], [-3.045, 4.938, 15.555], [0.204, 1.677, 15.609], [-3.649, 10.702, 15.775], [-0.468, 7.482, 15.749], [-3.37, 7.774, 16.899], [-0.164, 4.561, 16.93], [-5.009, 6.121, 17.644], [-1.813, 2.911, 17.63], [-1.477, 9.652, 18.728], [1.733, 6.444, 18.745], [1.055, 2.584, 18.964], [-2.153, 5.791, 18.956], [-5.029, 6.116, 20.062], [-1.813, 2.913, 20.052], [-3.458, 10.87, 20.812], [-0.255, 7.671, 20.761], [-3.19, 7.962, 21.924], [0.047, 4.743, 21.935]]}}], "notes_on_the_results": {"notes": ["in cell 1 the two interfaces together are rich in the semiconductor's anions, as the search could choose among a face's endings and add atoms; a real contact with fewer to draw on could have another barrier", "the search could add or remove atoms at the chemical potentials given, as if from a reservoir, and the interface energy includes what that gained; had the two crystals been their only source, with pure elements left over, the same cells would give 0.99 J/m², or less if those elements reacted in turn"]}, "run_times": ["structure search with the learned potential PET-MAD (152 atoms): 817 s on 16 vCPUs (AMD EPYC).", "r²SCAN relaxation in our DFT code (152 atoms): 199 s on 16 vCPUs (AMD EPYC).", "r²SCAN single point in our DFT code (152 atoms): 296 s on 16 vCPUs (AMD EPYC)."]}